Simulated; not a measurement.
{"formula": "Li4AgNp3Se8", "space_group": "R-3m", "property": "Bader charges", "method": {"name": "r²SCAN, with Bader's analysis of the density", "program": "our DFT code", "known_error": "In our tests on over 100 crystals, our DFT code's and VASP's mean charges of an element differed by 0.01 e in the median, and by about 0.3 e at most, in perchlorates, where our DFT code's match a calculation with all the electrons."}, "notes": ["Sites are numbered by element in the order of the structure's list, and are given only where an element's atoms differ by 0.05 e or more.", "A range is over the atoms of one site, which the magnetic order or its distortion makes unlike.", "A Bader charge is not an oxidation state: in a salt it's usually smaller, and in an alloy it also counts how the atoms share the space.", "Our own script averages the atoms' charges, and gives any maximum of the density on a bond between two like atoms of a non-metal or metalloid to those atoms.", "Electrons between the atoms, as in an electride, count as an atom's unless the density has a maximum there.", "The values leave out spin–orbit coupling.", "The remaining notes are on the crystal's structure and ground state.", "A partly filled 5f shell has several states in r²SCAN, and a calculation can end in one that is up to 0.1 eV per atom above the lowest, with another gap and another ranking of the magnetic orders.", "The ground state's moments on neptunium are the spins alone, without the orbital moments that spin–orbit coupling brings. The real moments on neptunium, and their order, may be quite different, or they may vanish.", "r²SCAN puts the filled 5f levels of neptunium too high and the empty ones too low, which can close a gap, and then makes its magnetic order unreliable.", "r²SCAN can give a metal moments that are too large, or that the real one lacks, and can choose the wrong order."], "caution": "The crystal's structure or ground state is in some doubt; see the notes after the results.", "values": {"mean_charges_e": {"Li": 0.91, "Ag": 0.42, "Np": 1.85, "Se": -1.2}, "charges_of_unlike_sites_e": {"Np": {"from": 1.84, "to": 1.89}, "Se1": -1.27, "Se2": -1.18}, "mean_basin_volumes_Å3": {"Li": 4.1, "Ag": 19.9, "Np": 20.6, "Se": 34.5}}, "structure": {"cell": {"a": 8.162, "c": 19.453}, "sites": [["Li", "3a", 0, 0, 0], ["Li", "9e", 0.5, 0, 0], ["Ag", "3b", 0, 0, 0.5], ["Np", "9d", 0.5, 0, 0.5], ["Se", "6c", 0, 0, 0.2534], ["Se", "18h", 0.164, 0.836, 0.0823]], "relaxed_in": "r²SCAN", "starting_structure": "a calculated one from the Alexandria database"}, "ground_state": {"method": "r²SCAN", "program": "our DFT code", "energy_above_hull_meV_per_atom": 24, "magnetic_order": "ferromagnetic", "kind_of_order_is_decided_in_this_method": false}, "notes_on_the_results": {"notes": ["The remaining notes are on the crystal's structure and ground state.", "A distortion to a lower symmetry strains the crystal by up to 0.4% and shifts atoms by up to 0.06 Å, which is averaged out in the structure that is given.", "Spin–orbit coupling takes the ground state's density of states at the Fermi level from 0.23 to 0.40 per eV per atom."]}, "run_times": {"this_property": ["Our DFT code, r²SCAN single point with Bader charges, with its SCF unconverged (32 atoms, 256 k-points, spin-polarised): 40 min on 16 vCPUs (Intel Xeon).", "Our DFT code, r²SCAN single point with Bader charges (32 atoms, 256 k-points, spin-polarised): 47 min on 32 vCPUs (Intel Xeon).", "Together these used 36 vCPU-hours."]}}